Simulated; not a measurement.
{"formula": "MgAu5Ga", "space_group": "P4/mmm", "property": "electric field gradients and quadrupole couplings", "method": {"name": "r²SCAN", "program": "dft", "known_error": "These runs use's own PAW data, which differ from the ground state's."}, "notes": ["The gradients are for atoms at rest. Vzz is the tensor's principal value of largest size. A coupling is the size of eQVzz/h, for the isotope's tabulated quadrupole moment Q (Stone, IAEA, INDC(NDS)-0833, 2021). A site's number counts its element's sites in the structure's order.", "Spin–orbit coupling is left out, which can move the gradients at and beside Au. In our tests it moved some heavy elements' by next to nothing, and Bi's in Bi₂Se₃ by over half."], "caution": "Some of these results are doubtful; see the notes after them.", "values": {"sites": {"Mg": {"Vzz_1e21_V_per_m2": 0.01}, "Au1": {"Vzz_1e21_V_per_m2": -4.36, "asymmetry": 0.0, "Vzz_axis": "along c", "isotope": "197Au", "quadrupole_coupling_size_MHz": 57.7, "highest_NQR_line_MHz": 28.9}, "Au2": {"Vzz_1e21_V_per_m2": 8.65, "asymmetry": 0.78, "Vzz_axis": "at right angles to c", "isotope": "197Au", "quadrupole_coupling_size_MHz": 114, "highest_NQR_line_MHz": 62.7}, "Ga": {"Vzz_1e21_V_per_m2": 3.07, "asymmetry": 0.0, "isotope": "69Ga", "quadrupole_coupling_size_MHz": 12.7, "highest_NQR_line_MHz": 6.34}}}, "structure": {"cell": {"a": 4.231, "c": 7.003}, "sites": [["Mg", "1a", 0, 0, 0], ["Au", "1c", 0.5, 0.5, 0], ["Au", "4i", 0, 0.5, 0.2812], ["Ga", "1d", 0.5, 0.5, 0.5]], "relaxed_in": "r²SCAN", "starting_structure": "a calculated one from the Alexandria database"}, "ground_state": {"method": "r²SCAN", "program": "dft", "energy_above_hull_meV_per_atom": 21, "magnetic_order": "none"}, "notes_on_the_results": {"notes": ["At Au1, a coarser mesh of k-points changes the gradient by 13%.", "By Löwdin's projections in the DFT code, Au1's d orbitals hold 9.76 electrons, and dxy + dx²−y² − (dxz + dyz)/2 − dz² is +0.03, with z along the axis of Vzz; Au2's d orbitals hold 9.73 electrons, and dxy + dx²−y² − (dxz + dyz)/2 − dz² is −0.07, with z along the axis of Vzz. These counts move charge from anions to cations, so they compare only between sites with like neighbours, and to about 0.03 electron. A positive imbalance makes Vzz more positive, but uneven p orbitals, which aren't counted, often outweigh it.", "The gradient at Au1 and Au2 is less sure than the known error says. Those of linear gold(I) were 11 to 38% too small, and those of square-planar gold(III) up to 1.9 mm/s off, most of all where the measured one is near zero.", "At Mg and Ga, a coarser mesh of k-points may change the gradient by up to a quarter, or by 0.04 × 10²¹ V/m² where it is small.", "At Mg the asymmetry comes out as 0.00, and 25Mg's coupling and highest NQR line as 0.041 and 0.012 MHz. Only Vzz is given as a value, and it shows only that the gradient is near zero, since in a metal so small a one may be mostly the k-mesh's noise."]}, "run_times": {"this_property": ["r²SCAN single point with electric field gradients (7 atoms, 3,150 k-points): 63 s on 4 vCPUs (Intel Xeon).", "r²SCAN single point with electric field gradients on a coarser k-mesh as a check (7 atoms, 1,452 k-points): 13 s on 4 vCPUs (Intel Xeon).", "r²SCAN single point (7 atoms, 720 k-points): 18 s on 4 vCPUs (AMD EPYC).", "Together these used 6.3 vCPU-minutes."]}}